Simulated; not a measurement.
{"formula": "AuAlSe2", "space_group": "Ibam", "property": "point defect", "of": {"defect": "Al on Se's site"}, "method": {"name": "r²SCAN+rVV10 supercell at one k-point, searched from several starting structures in PBEsol, corrected for its size, and set against HSE06's band edges", "program": "VASP 6.6.1, with our DFT code for the band edges and the permittivity, and pydefect 0.10.1 for the correction"}, "notes": ["Charges from +3 to −3 were calculated, in a supercell of 48 atoms whose images lie 11.3 Å apart. There, at one mean-value k-point, away from Γ, VASP relaxed 25 defect structures with PBEsol, and then, with r²SCAN+rVV10, the best at each charge that the defect held. A relaxation stops, often at its first step in the second functional, once it is predicted to gain under 4 meV more in the first or 8 meV in the second, and that gain is counted. One that runs out of steps may have up to 50 meV left. The size correction (after Kumagai and Oba) uses a static permittivity of 5.9 to 9.5 by axis.", "The remaining notes are on the crystal's structure and ground state.", "The gap in r²SCAN+rVV10 is typically 20 to 30% too narrow, by our tests.", "With spin–orbit coupling a gap in r²SCAN+rVV10 is usually too narrow, so it needn't be nearer the real one than the gap without."], "caution": "Some of these results are doubtful; see the notes after them.", "values": {"host_band_gap_eV": 2.03, "stable_charges": null, "transition_levels": [{"charges": "+1/0", "above_valence_band_eV": null, "below_conduction_band_eV": null}, {"charges": "0/-1", "above_valence_band_eV": null, "below_conduction_band_eV": null}, {"charges": "-1/-2", "above_valence_band_eV": null, "below_conduction_band_eV": null}, {"charges": "-2/-3", "above_valence_band_eV": 1.68, "below_conduction_band_eV": 0.36}], "formation_energy_with_fermi_level_at_valence_band_top_eV": {"+3": 5.67, "+2": 5.06, "+1": 4.7, "0": 5.38, "-1": null, "-2": 7.16, "-3": 8.83}, "formation_energy_with_fermi_level_in_mid_gap_eV": null, "growth_for_these_energies": {"favours_the_defect": "most", "chemical_potentials_from_elements_at_0_K_eV": {"Al": -2.23, "Se": -0.18}, "in_equilibrium_with": ["elemental Au", "solid AuSe from the Materials Project", "solid Al₂Se₃ (structure by analogy)"]}, "unpaired_electrons": {"+1": 0, "0": 1, "-1": null, "-2": 1, "-3": 0}}, "structure": {"cell": {"a": 6.598, "b": 9.407, "c": 6.189}, "sites": [["Au", "4c", 0, 0, 0], ["Al", "4b", 0.5, 0, 0.25], ["Se", "8j", 0.1911, 0.3551, 0]], "relaxed_in": "r²SCAN+rVV10", "starting_structure": "a guess, made by putting other elements into another crystal's structure, and relaxing or resizing it with learned potentials"}, "ground_state": {"method": "r²SCAN+rVV10", "program": "our DFT code", "energy_above_hull_meV_per_atom": 1, "magnetic_order": "none"}, "notes_on_the_results": {"notes": ["Aligned by the mean electrostatic potential, HSE06's valence-band top lies 0.30 eV below r²SCAN+rVV10's, and its conduction-band bottom 0.14 eV above r²SCAN+rVV10's, whose gap is 1.60 eV with the supercell's settings. These values leave out spin–orbit coupling, which narrows the ground state's gap by 0.13 eV. Unless it is said below, a deep level stays put while those edges move, so its depth changes by that edge's shift.", "At a charge of −3, it has 3 Au at 2.42 to 2.52 Å and 2 Al at 2.55 to 2.71 Å, where Se had 2 Al at 2.42 Å and 1 Au at 2.45 Å, and lies 0.4 Å off the site, and 2 Au atoms have moved 1.3 Å towards the defect's site. At a charge of −2, with one unpaired electron and 63% of the atoms' spin on three Au, one Se and one Al, it has 3 Au at 2.41 to 2.58 Å and 2 Al at 2.57 to 2.74 Å, where Se had 2 Al at 2.42 Å and 1 Au at 2.45 Å, and lies 0.3 Å off the site, and 2 Au atoms have moved 1.3 Å towards the defect's site. At a charge of −1, it has 2 Au at 2.33 to 2.42 Å and 1 Al at 2.49 Å, where Se had 2 Al at 2.42 Å and 1 Au at 2.45 Å (of which 1 Al is now 2.91 Å away), and lies 1.0 Å off the site, and one Au atom has moved 1.9 Å towards the defect's site. At a charge of 0, with one unpaired electron and 63% of the atoms' spin on four Au, two Al and two Se, it has 2 Au at 2.38 to 2.46 Å, 1 Al at 2.79 Å and 1 Se at 2.81 Å, where Se had 2 Al at 2.42 Å and 1 Au at 2.45 Å (of which 1 Al is now 3.55 Å away), and lies 1.2 Å off the site, and 2 Au atoms have moved 0.7 to 0.9 Å towards the defect's site. At a charge of +1, it has 2 Au at 2.52 Å and 1 Se at 2.92 Å, where Se had 2 Al at 2.42 Å and 1 Au at 2.45 Å (of which 2 Al are now 3.38 to 3.66 Å away), and lies 1.2 Å off the site, and one Au atom has moved 1.1 Å towards the defect's site.", "The following capture's numbers are only for information, and aren't settled, since the energy of one of its two charges isn't. At a charge of −2 the defect can capture a hole from the valence-band top, which frees 1.08 eV. The atoms then move, by 30.0 amu^½ Å in mass-weighted distance, and give 0.11 eV to phonons, so the emission peaks at 0.96 eV. By the forces that set off that motion, the phonons' mean energy is 27 meV, and so the Huang–Rhys factor is 4.3. That makes the band 0.13 eV wide at half its height in the cold, and 0.19 eV at 300 K. The two states' parabolas cross 2.0 eV up, which is the classical barrier to capture without light. Any error in HSE06's gap passes into these energies.", "The spin isn't settled, since with two unpaired electrons the charge of −1 lies only about 0.15 eV higher than with none.", "A separate search, for the crystal's doping limits, found this defect lower, with a formation energy at the valence-band top of 5.82 eV at a charge of −1. So which charges are stable isn't settled, nor is any level or energy that this undercuts.", "These numbers aren't settled, and are only for information. The charges that came out stable are +1, 0, −1, −2 and −3. With the Fermi level at the valence-band top, the formation energy came out at 6.08 eV at a charge of −1. Counted from the valence-band top, the runs put the level (+1/0) at 0.68 eV, the level (0/−1) at 0.70 eV and the level (−1/−2) at 1.08 eV. In mid-gap the formation energy came out at 5.06 eV.", "The size correction reaches 1.7 eV, so the energy at a charge of −3 is less sure. Each charge's spin was chosen at a k-point that splits degenerate levels, and in PBEsol unless another came close there, so a higher one may be the true one. Only the nearest neighbours are listed, so longer bonds may be left out.", "The remaining notes are on the crystal's structure and ground state.", "Only estimates put some other structures of this formula higher, so one may still be lower. They rest partly on a stored DFT result in our DFT code's r²SCAN+D4, shifted by a fit to the scale of our DFT code's r²SCAN+rVV10, and partly on a structure that a learned potential relaxed, and DFT didn't."], "on_the_method": {"known_error": "This sort of defect wasn't checked systematically, but donors' levels deeper than 0.1 eV were 0.4 eV from measured ones on average, and anion vacancies' 0.6 eV; formation energies were 0.5 eV off for Schottky and Frenkel pairs, nearly all in halides, and a like calculation of neutral oxygen vacancies was 0.8 eV off."}}, "run_times": {"this_property": ["Our DFT code, r²SCAN single point, 2 runs (8 atoms): 5 s (48 k-points) and 9 s (192 k-points) on 4 vCPUs (AMD EPYC).", "Our DFT code, r²SCAN single point with band energies, 5 runs (8 atoms, 48 k-points): from 5 s (bands at 7 k-points) to 16 s (bands at 76 k-points) on 4 vCPUs (AMD EPYC), summing to 38 s.", "Our DFT code, HSE06 single point with band energies (8 atoms, 48 k-points, bands at 2 k-points): 20 s on 16 vCPUs (AMD EPYC).", "Our DFT code, r²SCAN single point with band energies (8 atoms, 5×5×5 k-mesh, bands at 4 k-points): 9 s on 4 vCPUs (Intel Xeon).", "Our DFT code, r²SCAN DFPT Γ-point phonons, permittivity and Born charges with their ground state (8 atoms, 72 k-points, further k-points of its own for the field's response): 40 s on 16 vCPUs (Intel Xeon).", "pydefect, finite-size charge corrections, 31 runs: 2 to 4 s each on 4 vCPUs (Intel Xeon), summing to 96 s.", "Its runs, timed or not, include those on the perfect crystal, and any on an element, but not those behind its hull of competing phases."]}}